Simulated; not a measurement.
{"formula": "LuAsO4", "space_group": "I4_1/amd", "property": "surface energy and band edges", "of": {"face": "(1 0 0)", "termination": "O, with LuAsO2 at 1.27 Å beneath it as cut"}, "method": {"name": "r²SCAN on a slab, with HSE06 for the band edges that are marked so", "program": "dft", "known_error": "In our tests on ten faces, ionisation energies were on average 0.4 eV off in HSE06 and 0.8 in r²SCAN, and up to 1.1 and 1.7 too low (MgO), and seven faces' affinities 0.3 and 0.4 eV off on average, and up to 0.9 and 1.2; the surface energy is untested."}, "notes": ["The band edges are the crystal's own, and leave out the face's states in the gap.", "The cut breaks 9.2 Lu–O (2.25 Å) bonds per nm², for the two new faces together.", "The slab is bare and stoichiometric. A learned potential (PET-OMat) chose its cut and starting positions, from which r²SCAN relaxed it, with its middle held. A reconstruction may have been missed.", "The remaining notes are on the crystal's structure and ground state.", "The gap in r²SCAN is typically 20 to 30% too narrow, by our tests."], "values": {"surface_energy_J_per_m2": 0.74, "ionisation_energy_eV": 8.35, "electron_affinity_eV": 3.63, "ionisation_energy_hse06_eV": 9.21, "electron_affinity_hse06_eV": 3.23, "gap_at_face_eV": 4.24, "filled_surface_states_above_valence_top_eV": 0.48, "tensile_surface_stress_averaged_over_directions_N_per_m": 1.8, "outer_atoms_move_out_from_slab_middle_A": {"O": -0.01}}, "structure": {"origin_choice": 2, "cell": {"a": 6.958, "c": 6.234}, "sites": [["Lu", "4a", 0, 0.75, 0.125], ["As", "4b", 0, 0.25, 0.375], ["O", "16h", 0, 0.067, 0.1976]], "relaxed_in": "r²SCAN", "starting_structure": "a measured one from the Crystallography Open Database", "slab": {"atoms": 60, "thickness_A": 17.4, "surface_cell": {"a": 6.23, "b": 6.96, "gamma": 90.0}}}, "ground_state": {"method": "r²SCAN", "program": "dft", "energy_above_hull_meV_per_atom": 0, "magnetic_order": "none"}, "run_times": {"this_property": ["The learned potential PET-OMat, first guess at the structure, which DFT may not use (12 atoms): 10 s on 4 vCPUs (Intel Xeon).", "The learned potential PET-OMat, screening and relaxations of candidate slabs, 3 runs (at most 128 atoms): from 76 s (1 face) to 7.0 min (13 faces) on 16 vCPUs, summing to 9.6 min.", "r²SCAN relaxation in a fixed cell (36 atoms, 9 k-points, cell with vacuum, 6 steps): 33 s on 4 vCPUs (AMD EPYC 9R45).", "r²SCAN single point, 2 runs: 7 s (12 atoms, 84 k-points) and 30 s (36 atoms, 12 k-points, cell with vacuum) on 4 vCPUs.", "r²SCAN relaxation in a fixed cell, 5 runs (9 k-points, cell with vacuum): from 14 s (36 atoms, 5 steps) to 21 s (60 atoms, 5 steps) on 16 vCPUs (AMD EPYC), summing to 88 s.", "r²SCAN single point, 5 runs (cell with vacuum): from 13 s (36 atoms, 16 k-points) to 29 s (60 atoms, 16 k-points) on 16 vCPUs (AMD EPYC), summing to 1.7 min.", "r²SCAN single point, 5 runs: from 11 s (12 atoms, 80 k-points) to 30 s (36 atoms, 9 k-points, cell with vacuum) on 4 vCPUs (AMD EPYC), summing to 1.7 min.", "r²SCAN single point with band energies, 3 runs (60 atoms, cell with vacuum): from 43 s (12 k-points, bands at 16 k-points) to 64 s (16 k-points, bands at 38 k-points) on 16 vCPUs (AMD EPYC), summing to 2.5 min.", "r²SCAN single point with band energies, 2 runs (12 atoms, bands at 1 k-point): 7 s (32 k-points) and 7 s (45 k-points) on 4 vCPUs (AMD EPYC).", "HSE06 single point with band energies (12 atoms, 32 k-points, bands at 2 k-points): 11 s on 16 vCPUs (AMD EPYC).", "HSE06 single point, 3 runs (36 atoms, cell with vacuum): from 26 s (4 k-points) to 57 s (9 k-points) on 16 vCPUs (AMD EPYC), summing to 2.2 min.", "Together these used 4.9 vCPU-hours.", "These runs were for 3 cuts of its faces together."]}}